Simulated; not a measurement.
{"formula": "Ca2MgN", "space_group": "R-3m", "property": "electric field gradients and quadrupole couplings", "method": {"name": "r²SCAN", "program": "dft", "known_error": "In our tests on 74 crystals, 83 quadrupole couplings of various elements lay typically 10% from the measured ones, and within 25% four times in five, though small ones can be far off."}, "notes": ["The gradients are for atoms at rest. Vzz is the tensor's principal value of largest size. A coupling is the size of eQVzz/h, for the isotope's tabulated quadrupole moment Q (Stone, IAEA, INDC(NDS)-0833, 2021)."], "caution": "Some of these results are doubtful; see the notes after them.", "values": {"sites": {"Ca": {"Vzz_1e21_V_per_m2": 0.57, "asymmetry": 0.0, "isotope": "43Ca", "quadrupole_coupling_size_MHz": 0.561, "highest_NQR_line_MHz": 0.12}, "Mg": {"Vzz_1e21_V_per_m2": -0.26, "asymmetry": 0.0, "isotope": "25Mg", "quadrupole_coupling_size_MHz": 1.24, "highest_NQR_line_MHz": 0.372}, "N": {"Vzz_1e21_V_per_m2": 1.43, "asymmetry": 0.0, "Vzz_axis": "along c", "isotope": "14N", "quadrupole_coupling_size_MHz": 0.706, "highest_NQR_line_MHz": 0.529}}}, "structure": {"cell": {"a": 3.526, "c": 26.72}, "sites": [["Ca", "6c", 0, 0, 0.2137], ["Mg", "3a", 0, 0, 0], ["N", "3b", 0, 0, 0.5]], "relaxed_in": "r²SCAN", "starting_structure": "a calculated one from the Alexandria database"}, "ground_state": {"method": "r²SCAN", "program": "dft", "energy_above_hull_meV_per_atom": 59, "magnetic_order": "none"}, "notes_on_the_results": {"notes": ["By Löwdin's projections, N's p orbital along the axis of Vzz holds 1.44 electrons, and the two across it 1.46 each on average. These counts move charge from anions to cations, so they compare only between sites with like neighbours, and to about 0.03 electron. In our tests an imbalance of under 0.2 electron followed the gradient poorly.", "At Ca and Mg, a coarser mesh of k-points may change the gradient by up to a quarter, or by 0.04 × 10²¹ V/m² where it is small."]}, "run_times": {"this_property": ["r²SCAN single point with electric field gradients, 2 runs (4 atoms): 7 s (4,563 k-points) and 18 s (12,250 k-points) on 16 vCPUs (AMD EPYC).", "r²SCAN single point (4 atoms, 2,700 k-points): 20 s on 4 vCPUs (AMD EPYC).", "Together these used 8.0 vCPU-minutes."]}}